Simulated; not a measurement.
{"property": "adsorption energy", "adsorbate": "SiH2(NEt2)2", "adsorbate_name": "bis(diethylamino)silane", "adsorbate_formula": "C8H22N2Si", "surface": "TiN(111), with a full layer of NH in the places of the next N", "series": ["Adsorption of the disubstituted silanes, SiH2X2, on TiN(111), with a full layer of NH in the places of the next N, changing the group X", "Adsorption of SiH2(NEt2)2 on TiN(111), changing how the surface is ended"], "definition": "The energy of the slab with one adsorbate, less those of the relaxed clean slab and the free adsorbate, so that a negative one means binding. It has no zero-point, thermal or spin–orbit term.", "method": "Plane-wave PAW DFT, with a dipole correction and Gaussian smearing of 0.2 eV, extrapolated to none. r²SCAN+rVV10 relaxed the slabs at a cutoff of 570 eV with a shifted 2×2 mesh, and their energies are single points with a shifted 3×3 mesh. rev-vdW-DF2 and vdW-DF2 each relaxed the lowest structure and its references again, with no search of its own (so a looser form may be lower in it) and with the slab scaled to its own lattice, at 510 eV (570 for vdW-DF2). The free adsorbate is in a box, at Γ with 0.01 eV of smearing, relaxed from a conformer that the learned potential OrbMol chose. The DFT code's cutoffs are the middle of a smooth edge, and its single points have its search for lower electronic states. The slab's runs have no spin.", "slab": "The slab was cut from the bulk crystal, with 7 atomic layers, of which 4 are Ti. The lowest 3 are held at the bulk's places. A held layer of O covers its back. Its pattern was then repeated in a wider cell. Its cell has 76 Ti, 76 N, 19 H and 19 O, and one adsorbate on one side, which is 0.68 per nm².", "search": "The learned potential PET-MAD with D3 and another learned potential proposed poses from 240 starts and 48 further moves. DFT took a few steps in 10 trials, and went on to relax 4. The search was for the whole molecule, and didn't look for its reactions, whose products may lie much lower. Starts were put in contact, so a barrier may lie between the gas and a structure here.", "known_errors": "This sort of face wasn't checked against measurements. On others r²SCAN+rVV10 mostly bound small adsorbates too strongly, with mean errors of 23% for atoms, radicals and CO on bare metals, 31% for other molecules there and 41% on bare conducting compounds. Against the RPA on its own structures, on Cu, Ru, Mo and TiN, r²SCAN+rVV10 bound molecules more strongly by 0.42 eV on average (44%, in 38 cases), and atoms and radicals by 0.45 eV (12%, in 17). rev-vdW-DF2 did so by 21% and 13%. In 70 random cases, two searches that were at least as thorough as this one differed by over 0.05 eV in five (by up to 1.2 eV, or about 50%), and in a sixth only one of them found a minimum with the molecule whole. So a lower structure is missed in a few per cent or more. In 25 cases, 1.3 to 2 times the area moved the energy by 0.02 eV on average (1%), and 0.19 at most. On ten metallic faces two more held layers moved CO's and O's energies by 0.06 eV on average (2%), and by 0.13 at most.", "notes": ["The full, ordered layer is an idealised ending."], "adsorption_energy_eV": {"r²SCAN+rVV10": -0.78, "rev-vdW-DF2": -0.66, "vdW-DF2": -0.69}, "agreement": "The 3 functionals agree on the sign. They span 0.12 eV, or 15% of r²SCAN+rVV10's value.", "log10_of_the_desorption_rate_per_s": {"about": "Only an estimate, which takes the binding energy for the barrier. Its prefactor of 1e16 per second is assumed, and could be off by two or three powers of ten. Each 0.1 eV of error in the energy is about another, and r²SCAN+rVV10 mostly binds too strongly, so the true rate is probably higher, and may lie outside the range. A reaction may come first.", "150 °C": {"r²SCAN+rVV10": 7, "range_over_the_functionals": [7, 8]}, "300 °C": {"r²SCAN+rVV10": 9, "range_over_the_functionals": [9, 10]}}, "in_r²SCAN+rVV10": {"geometry": {"about": "A bond here is a distance within 0.4 Å of the sum of two covalent radii, or 0.3 Å with H.", "binding": "No atom of it is within bonding distance of the surface, and it has no ordinary hydrogen bond.", "pair_that_comes_nearest_to_a_bond_ang": {"adsorbate H to surface H": 2.01}, "height_of_its_lowest_C_over_the_outermost_N_ang": 3.1, "largest_move_in_the_slab_but_for_H_ang": {"Ti": 0.02}, "shortest_distance_to_its_periodic_images_ang": 5.09}, "parts_of_the_energy_eV": {"straining_the_slab": 0.02, "straining_the_adsorbate": 0.07, "between_its_periodic_images_without_the_slab": -0.01, "joining_the_two_in_those_shapes": -0.86}, "rVV10's_term_within_the_whole_eV": -0.65, "bader_charges_e": {"net_on_the_adsorbate's_atoms": -0.01}, "dipole_of_the_free_adsorbate_debye": 1.08, "work_function_clean_and_covered_eV": [2.49, 2.81], "other_relaxed_structures": [{"binding": "No atom of it is within bonding distance of the surface, and it has no ordinary hydrogen bond.", "energy_from_the_same_zero_eV": -0.74}, {"binding": "No atom of it is within bonding distance of the surface. It accepts 1 hydrogen bond.", "energy_from_the_same_zero_eV": -0.65}], "structure": {"about": "In Å, from the slab's nearest atom, with z along the outward normal.", "cell_ang": [[13.02, 0.0, 0.0], [-6.51, 11.276, 0.0], [0.0, 0.0, 34.0]], "adsorbate": ["Si -0.72 0.32 4.09", "H -1.61 -0.39 5.05", "H 0.44 0.94 4.78", "C -1.22 -2.93 2.63", "C -0.88 -1.54 2.10", "N 0.00 -0.76 2.96", "C 1.40 -0.70 2.57", "C 2.12 -2.04 2.58", "H -0.32 -3.55 2.73", "H -1.69 -2.86 3.61", "H -1.91 -3.43 1.95", "H -0.43 -1.62 1.10", "H -1.81 -0.98 1.95", "H 1.49 -0.27 1.55", "H 1.91 -0.01 3.25", "H 1.70 -2.73 1.85", "H 2.05 -2.51 3.57", "H 3.18 -1.91 2.33", "C -4.07 1.44 2.43", "C -3.16 1.65 3.64", "N -1.75 1.48 3.36", "C -1.19 2.34 2.32", "C -1.32 3.83 2.59", "H -3.91 0.45 2.00", "H -3.88 2.18 1.65", "H -5.12 1.53 2.72", "H -3.36 2.65 4.06", "H -3.43 0.94 4.43", "H -0.13 2.08 2.21", "H -1.64 2.11 1.34", "H -2.36 4.15 2.62", "H -0.86 4.09 3.55", "H -0.82 4.40 1.80"], "nearest_atoms_of_the_slab": ["H 0.00 0.00 0.00", "H -2.75 1.01 0.01", "H 0.38 -3.17 0.01", "H -0.26 2.87 0.00", "H -2.41 -1.89 0.00", "H 2.79 -1.31 0.01", "H -5.47 2.25 0.01", "H -0.66 5.86 0.01", "H -2.02 -4.88 0.02", "H -5.12 -0.70 0.01", "H -3.04 4.07 0.02", "N 0.02 -0.10 -1.01", "H 2.43 1.68 0.01", "N 0.37 -3.08 -1.00", "H 3.12 -4.27 0.02", "N -2.71 1.07 -1.00", "N -0.31 2.86 -1.01", "N -2.38 -1.89 -1.01", "N 2.77 -1.29 -1.00", "N -5.46 2.26 -1.00", "N -0.66 5.83 -1.00", "N -2.03 -4.86 -1.00", "N -3.06 4.04 -1.00", "N 2.42 1.67 -1.00", "H 5.51 -2.49 0.01", "H 2.09 4.64 0.01", "N -5.11 -0.70 -1.00", "H -4.77 -3.67 0.01"]}}, "as_the_other_functionals_relaxed_it": {"rev-vdW-DF2": {"lattice_longer_by_percent": 0.1, "distance_from_its_H_to_H_ang": 2.05}, "vdW-DF2": {"lattice_longer_by_percent": 2.5, "distance_from_its_H_to_H_ang": 2.1}}, "orbital_levels_from_the_vacuum_eV": {"about": "An empty level within 1.2 eV of the vacuum is left out.", "r²SCAN+rVV10": {"free_adsorbate": {"highest_filled": -4.99}}}, "runs_below": "They are those on the slab with its adsorbate, and any that ran out of memory. The references' had like inputs, and are left out with their warnings. The first steps were stopped after six on purpose, which the DFT code can call a failure.", "run_times": ["relaxations with a learned potential, and not DFT (223 atoms): 57 s on one shared H100.", "search for poses with the learned potential PET-MAD-S 1.6.0 and D3 (223 atoms): 4,706 s on 16 vCPUs (AMD EPYC).", "run in the DFT code that needed more memory, 7 runs: 201 to 317 s each on 8 vCPUs (AMD EPYC).", "r²SCAN+rVV10 first steps from several poses in the DFT code, 3 runs (223 atoms): 1,088 to 2,152 s each on 16 vCPUs (AMD EPYC, Intel Xeon).", "r²SCAN+rVV10 relaxation, 3 runs (223 atoms): 286 to 1,032 s each on 16 vCPUs (AMD EPYC, Intel Xeon).", "r²SCAN+rVV10 single point, 4 runs (223 atoms): 327 to 1,096 s each on 32 vCPUs (AMD EPYC, Intel Xeon).", "rev-vdW-DF2 relaxation (223 atoms): 716 s on 16 vCPUs (AMD EPYC).", "rev-vdW-DF2 single point (223 atoms): 162 s on 32 vCPUs (AMD EPYC).", "vdW-DF2 relaxation (223 atoms): 1,332 s on 16 vCPUs (AMD EPYC).", "vdW-DF2 single point (223 atoms): 269 s on 32 vCPUs (Intel Xeon)."]}